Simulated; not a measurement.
{"formula": "Ba3TiS5", "space_group": "I4/mcm", "property": "electronic permittivity and Born charges", "method": {"name": "HSE06 perturbation theory, with the ions held, on the structure from r²SCAN+rVV10", "program": "dft", "known_error": "In our tests of HSE06 on 19 crystals without moments, the electronic permittivity was typically 2% from the measured one, and at worst 35% too low."}, "notes": ["Those differ slightly, which adds to the error of any difference between the runs, and can by itself fail a check.", "The indices and the reflectance, at normal incidence, hold well below the gap and above the vibrations, and the polarisability is by Clausius and Mossotti's relation. A single permittivity is a mean over directions, and the single index and the reflectance follow from the mean electronic permittivity. The principal indices are listed lowest first, and the birefringence is their spread.", "Tensors have x along a and y in the plane of a and b, and a Born tensor is that of the atom at its site's listed position, with a row for each direction of the field. An element's sites are numbered in the structure's order.", "The structure's stability wasn't tested in HSE06.", "The remaining notes are on the crystal's structure and ground state.", "The gap in r²SCAN+rVV10 is typically 20 to 30% too narrow, by our tests."], "caution": "Some of these results are doubtful; see the notes after them.", "structure": {"cell": {"a": 8.421, "c": 13.869}, "sites": [["Ba", "4a", 0, 0, 0.25], ["Ba", "8h", 0.1612, 0.6612, 0], ["Ti", "4b", 0, 0.5, 0.25], ["S", "4c", 0, 0, 0], ["S", "16l", 0.1492, 0.6492, 0.3478]], "relaxed_in": "r²SCAN+rVV10", "starting_structure": "a measured one from the Crystallography Open Database"}, "values": {"electronic_permittivity": 5.24, "refractive_index": 2.29, "principal_refractive_indices": [2.271, 2.271, 2.328], "birefringence": 0.058, "reflectance_below_the_gap": 0.154, "electronic_polarisability_Å3_per_formula_unit": 34.4, "electronic_permittivity_tensor": [[5.16, 0, 0], [0, 5.16, 0], [0, 0, 5.42]], "born_charges_e": [{"site": "Ba1", "mean": 2.74, "tensor": [[2.83, 0, 0], [0, 2.83, 0], [0, 0, 2.57]]}, {"site": "Ba2", "mean": 2.78, "tensor": [[2.73, 0.15, 0], [0.15, 2.73, 0], [0, 0, 2.88]]}, {"site": "Ti", "mean": 2.98, "tensor": [[2.64, 0, 0], [0, 2.64, 0], [0, 0, 3.66]]}, {"site": "S1", "mean": -2.81, "tensor": [[-2.82, 0.43, 0], [-0.43, -2.82, 0], [0, 0, -2.78]]}, {"site": "S2", "mean": -2.12, "tensor": [[-2.03, -0.59, -0.66], [-0.59, -2.03, -0.66], [-0.82, -0.82, -2.3]]}]}, "ground_state": {"method": "r²SCAN+rVV10", "program": "dft", "energy_above_hull_meV_per_atom": 0, "magnetic_order": "none"}, "notes_on_the_results": {"notes": ["The field's k-mesh was a little too coarse. So HSE06's response is corrected by two thirds of the change that r²SCAN shows from that mesh to a converged one, since HSE06's electronic permittivity changed by about that share in our tests. Uncorrected, the mean electronic permittivity is 5.18."]}, "run_times": {"this_property": ["HSE06 single point (18 atoms, 16 k-points): 26 s on 16 vCPUs (AMD EPYC).", "HSE06 DFPT permittivity and Born charges with their ground state (18 atoms, 16 k-points): 8.0 min on 32 vCPUs (AMD EPYC).", "r²SCAN DFPT permittivity and Born charges with their ground state (18 atoms, 16 k-points): 52 s on 16 vCPUs (AMD EPYC).", "r²SCAN DFPT permittivity and Born charges with their ground state (18 atoms, 32 k-points, 32-point k-mesh for the density and further k-points of its own for the field's response): 24 s on 16 vCPUs (AMD EPYC).", "Together these used 4.7 vCPU-hours."]}}